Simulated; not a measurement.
{"formula": "Au2SbTe", "space_group": "R-3m", "property": "Mössbauer parameters", "of": {"nucleus": "197Au"}, "method": {"name": "r²SCAN", "program": "dft", "known_error": "Those of linear gold(I) were 11 to 38% too small, and those of square-planar gold(III) up to 1.9 mm/s off, most of all where the measured one is near zero."}, "notes": ["Spin–orbit coupling is left out, which can move the gradients at and beside Au, Sb and Te. In our tests it moved some heavy elements' by next to nothing, and Bi's in Bi₂Se₃ by over half.", "The line was fitted to shifts from −1.47 to +2.45 mm/s, so one outside that range may be further off."], "structure": {"cell": {"a": 4.065, "c": 19.79}, "sites": [["Au", "6c", 0, 0, 0.2523], ["Sb", "3a", 0, 0, 0], ["Te", "3b", 0, 0, 0.5]], "relaxed_in": "r²SCAN", "starting_structure": "a calculated one from the Alexandria database"}, "values": {"sites": {"Au": {"isomer_shift_mm_per_s": null, "quadrupole_splitting_mm_per_s": 0.01, "Vzz_1e21_V_per_m2": 0.078, "asymmetry": 0, "Vzz_axis": "along c"}}}, "ground_state": {"method": "r²SCAN", "program": "dft", "energy_above_hull_meV_per_atom": 76, "magnetic_order": "none"}, "notes_on_the_results": {"notes": ["The parameters are for atoms at rest. Velocities are for the γ ray of 77.3 keV. The splitting has the sign of eQVzz, for the ground level's tabulated quadrupole moment Q of +547 mb (Stone, IAEA, INDC(NDS)-0833, 2021).", "At Au the isomer shift comes out as +2.68 mm/s.", "By Löwdin's projections in the DFT code, Au's d orbitals hold 9.63 electrons, and dxy + dx²−y² − (dxz + dyz)/2 − dz² is 0.00, with z along the axis of Vzz. These counts move charge from anions to cations, so they compare only between sites with like neighbours, and to about 0.03 electron. A positive imbalance makes Vzz more positive, but uneven p orbitals, which aren't counted, often outweigh it.", "The isomer shift is against a source in Pt, from the density at the nucleus by a straight line that is fitted to the measured shifts of 12 sites. It misses those by nearly a fifth of their range, so the shift isn't given as a value."]}, "run_times": {"this_property": ["r²SCAN single point with electric field gradients (4 atoms, 10,976 k-points): 2.3 min on 4 vCPUs (Intel Xeon).", "r²SCAN single point with electric field gradients on a coarser k-mesh as a check (4 atoms, 4,000 k-points): 50 s on 4 vCPUs (Intel Xeon).", "r²SCAN single point (4 atoms, 2,560 k-points): 26 s on 4 vCPUs (AMD EPYC).", "Together these used 14 vCPU-minutes."]}}